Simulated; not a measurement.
{"formula": "CeIn2GaBr6", "space_group": "P2_1/c", "property": "electric field gradients and quadrupole couplings", "method": {"name": "r²SCAN+U (U = 1 eV on Ce)", "program": "dft", "known_error": "In our tests on 74 crystals, none a known magnet or with a U, 83 quadrupole couplings lay typically 10% from the measured ones, but small ones can be far off, and in four salts with nearly degenerate d orbitals Fe's Mössbauer splittings were mostly 1.6 to 3 times too large."}, "notes": ["The gradients are for atoms at rest. Vzz is the tensor's principal value of largest size. A coupling is the size of eQVzz/h, for the isotope's tabulated quadrupole moment Q (Stone, IAEA, INDC(NDS)-0833, 2021). A site's number counts its element's sites in the structure's order.", "Spin–orbit coupling is left out, which can move the gradients at and beside Ce and In. In our tests it moved some heavy elements' by next to nothing, and Bi's in Bi₂Se₃ by over half.", "The gradients are those of the magnetic state, whose order, uneven filling of the orbitals or slight distortion can give a site a gradient or an asymmetry that the structure's symmetry forbids. Where it makes a site's atoms differ, the largest is given. An NQR line leaves out the hyperfine field of that order, which would split it.", "The remaining notes are on the crystal's structure and ground state.", "In our tests on UO₂, CeO₂ and CeF₃, the gap in r²SCAN+U was about 1 to 3 eV too narrow (against the measured gaps in Chen and Kaltsoyannis, J. Phys. Chem. C 126, 11426, 2022; Lukens et al., Chemical Science, 2023; and Itoh et al., Journal of Luminescence, 2009).", "r²SCAN+U can choose the wrong magnetic order, or give one to a crystal that really has none."], "caution": "The crystal's structure or ground state is in some doubt; see the notes after the results.", "structure": {"cell": {"a": 7.567, "b": 8.462, "c": 13.026, "beta": 121.62}, "sites": [["Ce", "2a", 0, 0, 0], ["In", "4e", 0.299, 0.0894, 0.7646], ["Ga", "2d", 0.5, 0, 0.5], ["Br", "4e", 0.1023, 0.0484, 0.2476], ["Br", "4e", 0.2318, 0.7038, 0.0689], ["Br", "4e", 0.3731, 0.1706, 0.0486]], "relaxed_in": "r²SCAN+U (U = 1 eV on Ce)", "starting_structure": "a calculated one from the Alexandria database"}, "values": {"sites": {"Ce": {"Vzz_1e21_V_per_m2": null}, "In": {"Vzz_1e21_V_per_m2": 1.92, "asymmetry": 0.04, "isotope": "115In", "quadrupole_coupling_size_MHz": 35.9, "highest_NQR_line_MHz": 5.99}, "Ga": {"Vzz_1e21_V_per_m2": 0.85, "asymmetry": 0.39, "isotope": "69Ga", "quadrupole_coupling_size_MHz": 3.51, "highest_NQR_line_MHz": 1.8}, "Br1": {"Vzz_1e21_V_per_m2": -7.83, "asymmetry": 0.33, "Vzz_axis": "at 76° to its shortest bond (to Ce)", "isotope": "79Br", "quadrupole_coupling_size_MHz": 58.5, "highest_NQR_line_MHz": 29.7}, "Br2": {"Vzz_1e21_V_per_m2": 7.79, "asymmetry": 0.3, "Vzz_axis": "towards a neighbouring Ce", "isotope": "79Br", "quadrupole_coupling_size_MHz": 58.1, "highest_NQR_line_MHz": 29.5}, "Br3": {"Vzz_1e21_V_per_m2": 5.52, "asymmetry": 0.34, "Vzz_axis": "towards a neighbouring Ga", "isotope": "79Br", "quadrupole_coupling_size_MHz": 41.2, "highest_NQR_line_MHz": 21.0}}}, "ground_state": {"method": "r²SCAN+U", "program": "dft", "energy_above_hull_meV_per_atom": 66, "magnetic_order": "ferromagnetic", "kind_of_order_is_decided_in_this_method": false}, "notes_on_the_results": {"notes": ["In 10²¹ V/m², Vzz comes out as +1.22 (asymmetry 0.32) at Ce. That isn't given as a value, since the f shell may be partly filled, and this calculation can't be relied on for which of its orbitals are filled.", "By Löwdin's projections, Br1's p orbital along the axis of Vzz holds 1.85 electrons, and the two across it 1.75 each on average; Br2's p orbital along the axis of Vzz holds 1.72 electrons, and the two across it 1.83 each on average; Br3's p orbital along the axis of Vzz holds 1.74 electrons, and the two across it 1.81 each on average. These counts move charge from anions to cations, so they compare only between sites with like neighbours, and to about 0.03 electron. In our tests an imbalance of under 0.2 electron followed the gradient poorly.", "The remaining notes are on the crystal's structure and ground state.", "The magnetic order is undecided, since the lowest states are too close to rank with confidence. The spins lie 7.6 Å or more apart and hardly couple, so they would be paramagnetic at all but the lowest temperatures.", "The electrons with a U may settle in several states, and this is the lowest that a search found in this cell."]}, "run_times": {"this_property": ["r²SCAN+U single point with electric field gradients (20 atoms, 60 k-points, spin-polarised): 61 s on 16 vCPUs (Intel Xeon).", "r²SCAN+U single point (20 atoms, 60 k-points, spin-polarised): 72 s on 16 vCPUs (Intel Xeon).", "Together these used 35 vCPU-minutes."]}}